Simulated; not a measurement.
{"formula": "CeRu2Si2", "space_group": "I4/mmm", "property": "relaxed structure and ground state", "method": {"name": "r²SCAN+rVV10", "program": "dft", "in_general": "The crystal is relaxed with density functional theory in a plane-wave PAW code, using r²SCAN+rVV10, with spin. That is r²SCAN, a meta-GGA functional, with the nonlocal rVV10 term for dispersion forces. DFT starts from a learned potential's guess (PET-MAD or PET-OMat) where that lies near the starting structure, and from the starting structure too where the guess goes far. A few collinear magnetic orders are tried wherever a moment survives, and the relaxation keeps the starting symmetry unless such an order lowers it. All this is at 0 K, for perfectly ordered crystals, without zero-point energy, spin–orbit coupling or a Hubbard U."}, "notes": ["r²SCAN leaves the 4f electron of trivalent Ce at the Fermi level, which can make an insulator a metal. A partly filled 4f shell has several states in r²SCAN, and a calculation can end in one that is up to 0.1 eV per atom above the lowest."], "values": {"volume_Å3_per_atom": 16.98, "density_g_per_cm3": 7.79, "formation_energy_eV_per_atom": -0.93, "cohesive_energy_eV_per_atom": 6.4, "band_gap_eV": 0.0, "magnetic_order": "ferromagnetic", "net_spin_moment_μB_per_formula_unit": 0.95, "largest_atomic_spin_moment_μB": 0.81}, "structure": {"cell": {"a": 4.189, "c": 9.672}, "sites": [["Ce", "2a", 0, 0, 0], ["Ru", "4d", 0, 0.5, 0.25], ["Si", "4e", 0, 0, 0.3653]], "relaxed_in": "r²SCAN+rVV10", "starting_structure": "a measured one from the Crystallography Open Database", "before_relaxation": {"space_group": "I4/mmm", "cell": {"a": 4.185, "c": 9.794}, "sites": [["Ce", "2a", 0, 0, 0], ["Ru", "4d", 0, 0.5, 0.25], ["Si", "4e", 0, 0, 0.3684]]}}, "measured": ["Measured at an unlisted temperature: a = 4.185 Å and c = 9.794 Å (Lejay et al., Journal of Crystal Growth 130, 238, 1993; COD 1527725). The relaxed volume is 1.1% smaller. In the measured cell, the relaxed fractional coordinates put every atom within 0.03 Å of its measured place."], "notes_on_the_results": {"notes": ["Relaxed CeRu₂Si₂: space group I4/mmm, 5 atoms in the primitive cell, 16.98 Å³ per atom, 7.79 g/cm³", "Neighbours: Ce has 8 Ru at 3.20 Å and 8 Si at 3.24 Å [2 more Si at 3.53 Å]. Ru has 4 Si at 2.37 Å, 4 Ru at 2.96 Å and 4 Ce at 3.20 Å. Si has 4 Ru at 2.37 Å, 1 Si at 2.60 Å and 4 Ce at 3.24 Å [1 more Ce at 3.53 Å].", "Formation energy: −0.930 eV per atom, from fcc Ce (space group Fm-3m), hcp Ru (space group P6_3/mmc) and Si (space group Fd-3m).", "Magnetism: ferromagnetic, with a net moment of 0.95 μB per formula unit (μ₀M = 0.131 T). The moments within atomic spheres, whose radii are about 0.4 of each atom's shortest bond and so grow with it, are Ce 0.81 μB.", "This is the lowest state found from six collinear starts. On the structure relaxed from parallel spins, rougher runs with fewer k-points give the states these energies in meV per Ce, by the share of Ce–Ce pairs that are opposed: parallel, 0; all at 4.19 Å and half at 5.67 Å, +17.5; half at 4.19 Å and half at 5.67 Å, +20; none at 4.19 Å and all at 5.67 Å, +21. With the full k-points, and relaxed only where that promised a gain, the best other state lies 17.1 meV per Ce higher. The list leaves out the state without moments, which lies at +102.", "Band gap (r²SCAN+rVV10): none, so it is a metal. The density of states at the Fermi level, averaged over about 0.1 eV, is 0.64 per eV per atom. Its spin polarisation is 34%, in favour of the majority spin."]}, "run_times": {"this_calculation": ["r²SCAN+rVV10 single point, 10 runs: from 8 s (5 atoms, 400 k-points, light settings) to 62 s (5 atoms, 1,125 k-points, spin-polarised) on 4 vCPUs (AMD EPYC), summing to 5.3 min.", "r²SCAN+rVV10 single point, 4 runs (spin-polarised): from 33 s (10 atoms, 576 k-points) to 3.2 min (20 atoms, 144 k-points, light settings) on 16 vCPUs (AMD EPYC), summing to 6.1 min.", "r²SCAN+rVV10 relaxation, 2 runs (spin-polarised): 46 s (5 atoms, 512 k-points, 7 steps) and 2.1 min (10 atoms, 576 k-points, 4 steps) on 16 vCPUs (AMD EPYC).", "r²SCAN+rVV10 single point with band energies (5 atoms, 1,152 k-points, bands at 284 k-points, spin-polarised): 30 s on 16 vCPUs (AMD EPYC).", "Together these used 2.9 vCPU-hours."]}}